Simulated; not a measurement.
{"formula": "Na6AlF12", "space_group": "R-3", "property": "band gap", "method": {"name": "HSE06, without phonons or spin–orbit coupling", "program": "dft", "known_error": "We have no test on such magnets, and in our tests on 44 magnetic insulators of 3d metals HSE06 missed the measured gap by 0.7 eV on average."}, "notes": ["Coordinates of k are in the reciprocal axes of the conventional cell.", "The remaining notes are on the crystal's structure and ground state.", "r²SCAN can choose the wrong magnetic order, or give one to a crystal that really has none."], "structure": {"cell": {"a": 9.597, "c": 9.071}, "sites": [["Na", "18f", 0.0562, 0.4747, 0.3279], ["Al", "3a", 0, 0, 0], ["F", "18f", 0.0418, 0.1748, 0.89], ["F", "18f", 0.0799, 0.2503, 0.3954]], "relaxed_in": "r²SCAN", "starting_structure": "a calculated one from the Alexandria database"}, "values": {"band_gap_eV": 2.96, "gap_type": "direct", "valence_top_at": "zone-boundary point k = (0, 1, 0.5)", "conduction_bottom_at": "zone-boundary point k = (0, 1, 0.5)", "least_direct_gap_eV": 2.96, "sizes_of_the_largest_moments_within_atomic_spheres_μB": {"F": 0.49}}, "ground_state": {"method": "r²SCAN", "program": "dft", "energy_above_hull_meV_per_atom": 32, "band_gap_eV": 1.13, "magnetic_order": "ferromagnetic"}, "notes_on_the_results": {"notes": ["Both edges belong to the minority spin."]}, "run_times": {"this_property": ["HSE06 single point with band energies (19 atoms, 54 k-points, bands at 2 k-points, spin-polarised): 99 s on 16 vCPUs (Intel Xeon)."]}}